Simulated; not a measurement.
{"formula": "BaGeTeO6", "space_group": "P-6c2", "property": "point defect", "of": {"defect": "Te on Ge's site"}, "method": {"name": "HSE06 supercell at one k-point, with the atoms held where r²SCAN left them after a search in PBEsol, and corrected for its size", "program": "VASP 6.6.1, with our DFT code for the band gap and the permittivities, and pydefect 0.10.1 for the correction", "known_error": "This sort of defect wasn't checked systematically, but donors' levels deeper than 0.1 eV were 0.3 eV from measured ones on average, and anion vacancies' 0.5 eV."}, "notes": ["Charges from +2 to 0 were calculated, in a supercell of 72 atoms whose images lie 10.2 Å apart. There, at one mean-value k-point, away from Γ, VASP relaxed ten defect structures with PBEsol, and then, with r²SCAN, the best at each charge that the defect held. A relaxation stops, often at its first step in the second functional, once it is predicted to gain under 4 meV more in the first or 8 meV in the second, and that gain is counted. One that runs out of steps may have up to 50 meV left. The size correction (after Kumagai and Oba) uses a static permittivity of 7.7 to 9.7 by axis.", "VASP then ran HSE06 on three of the defect's structures and on the perfect cell, with the atoms held. Those are the states that were stable in r²SCAN or might become so, and the hybrid hasn't tested any other charge. The valence-band top is the perfect cell's highest level, moved by r²SCAN's step from its k-point to the true top, and the gap of 4.9 eV is HSE06's by our DFT code. These values leave out spin–orbit coupling, which hardly changes the ground state's gap.", "Only the nearest neighbours are listed, so longer bonds may be left out.", "The remaining notes are on the crystal's structure and ground state.", "The gap in r²SCAN is typically 20 to 30% too narrow, by our tests."], "caution": "Some of these results are doubtful; see the notes after them.", "structure": {"cell": {"a": 5.109, "c": 11.669}, "sites": [["Ba", "2b", 0, 0, 0.25], ["Ge", "2c", "1/3", "2/3", 0], ["Te", "2e", "2/3", "1/3", 0], ["O", "12l", 0.0039, 0.3885, 0.093]], "relaxed_in": "r²SCAN", "starting_structure": "a calculated one from the Open Quantum Materials Database"}, "values": {"host_band_gap_eV": 4.95, "stable_charges": [2, 1, 0], "further_charges_may_be_stable": true, "transition_levels": [{"charges": "+2/+1", "above_valence_band_eV": 2.95, "below_conduction_band_eV": 2.0}, {"charges": "+1/0", "above_valence_band_eV": 3.02, "below_conduction_band_eV": 1.93}]}, "ground_state": {"method": "r²SCAN", "program": "our DFT code", "energy_above_hull_meV_per_atom": 0, "magnetic_order": "none"}, "notes_on_the_results": {"notes": ["As the Fermi level rises through the gap, the defect's charge goes from +2 to +1, then 0. (+2/+1) lies 2.95 eV above the valence-band top and 2.00 eV below the conduction-band bottom. (+1/0) lies 3.02 eV above the valence-band top and 1.93 eV below the conduction-band bottom. No negative state was found to be stable in the gap.", "Counting from the valence-band top, the study from r²SCAN's energies, in the same gap, has (+2/+1) at 3.01 eV; (+1/0) at 3.05 eV.", "At a charge of +2, it has 6 O at 1.94 Å, where Ge had 6 O at 1.91 Å. At a charge of +1, with one unpaired electron and 94% of the atoms' spin on one Te and six O, it has 6 O at 2.03 Å, where Ge had 6 O at 1.91 Å. At a charge of 0, it has 6 O at 2.07 to 2.22 Å, where Ge had 6 O at 1.91 Å.", "No run was made at a negative charge, since the search stops where PBEsol shows no level of the defect's own for more electrons, so such a state isn't ruled out.", "The charge +1 is stable by only 0.03 eV, which is within this method's error, so it may not be stable at all. HSE06 often makes so wide a gap too narrow, by a few tenths of an eV or, in the widest, by over 2 eV, so levels may lie further from one edge or both than is given, and one just inside the true gap may be missed."]}, "run_times": {"this_property": ["Our DFT code, r²SCAN single point (18 atoms, 50 k-points): 15 s on 4 vCPUs (AMD EPYC).", "Our DFT code, HSE06 single point with band energies (18 atoms, 32 k-points, bands at 1 k-point): 45 s on 16 vCPUs (AMD EPYC).", "Our DFT code, r²SCAN single point with band energies (18 atoms, 108 k-points, bands at 4 k-points): 20 s on 4 vCPUs (AMD EPYC).", "Our DFT code, r²SCAN DFPT Γ-point phonons, permittivity and Born charges with their ground state (18 atoms, 50 k-points, further k-points of its own for the field's response): 74 s on 16 vCPUs (Intel Xeon).", "pydefect, finite-size charge corrections, 10 runs: 1 to 3 s each on 4 vCPUs, summing to 21 s.", "Its runs, timed or not, include those on the perfect crystal, and the semilocal search for the defect's structures."]}}